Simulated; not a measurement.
{"formula": "GaW4S8", "space_group": "F-43m", "property": "electric field gradients and quadrupole couplings", "method": {"name": "r²SCAN", "program": "dft", "known_error": "In our tests on 74 crystals, none a known magnet or with a U, 83 quadrupole couplings lay typically 10% from the measured ones, but small ones can be far off, and in four salts with nearly degenerate d orbitals Fe's Mössbauer splittings were mostly 1.6 to 3 times too large."}, "notes": ["The gradients are for atoms at rest. Vzz is the tensor's principal value of largest size. A coupling is the size of eQVzz/h, for the isotope's tabulated quadrupole moment Q (Stone, IAEA, INDC(NDS)-0833, 2021). A site's number counts its element's sites in the structure's order.", "Spin–orbit coupling is left out, which can move the gradients at and beside W. In our tests it moved some heavy elements' by next to nothing, and Bi's in Bi₂Se₃ by over half.", "We haven't compared a gradient at W with measurement, so the known error doesn't cover it.", "The gradients are those of the magnetic state, whose order, uneven filling of the orbitals or slight distortion can give a site a gradient or an asymmetry that the structure's symmetry forbids. Where it makes a site's atoms differ, the largest is given. An NQR line leaves out the hyperfine field of that order, which would split it."], "caution": "Some of these results are doubtful; see the notes after them.", "values": {"sites": {"Ga": {"Vzz_1e21_V_per_m2": 0.0}, "W": {"Vzz_1e21_V_per_m2": 0.35, "asymmetry": 0.0}, "S1": {"Vzz_1e21_V_per_m2": 5.83, "asymmetry": 0.0, "Vzz_axis": "along ⟨111⟩ (towards a neighbouring Ga)", "isotope": "33S", "quadrupole_coupling_size_MHz": 9.78, "highest_NQR_line_MHz": 4.89}, "S2": {"Vzz_1e21_V_per_m2": -3.21, "asymmetry": 0.0, "Vzz_axis": "along ⟨111⟩", "isotope": "33S", "quadrupole_coupling_size_MHz": 5.39, "highest_NQR_line_MHz": 2.69}}}, "structure": {"cell": {"a": 9.762}, "sites": [["Ga", "4a", 0, 0, 0], ["W", "16e", 0.3981, 0.3981, 0.3981], ["S", "16e", 0.1355, 0.1355, 0.1355], ["S", "16e", 0.6344, 0.6344, 0.6344]], "relaxed_in": "r²SCAN", "starting_structure": "a guess, made by putting other elements into another crystal's structure, and relaxing or resizing it with learned potentials"}, "ground_state": {"method": "r²SCAN", "program": "dft", "energy_above_hull_meV_per_atom": 76, "magnetic_order": "ferromagnetic"}, "notes_on_the_results": {"notes": ["By Löwdin's projections, S1's p orbital along the axis of Vzz holds 1.43 electrons, and the two across it 1.59 each on average; S2's p orbital along the axis of Vzz holds 1.48 electrons, and the two across it 1.42 each on average. These counts move charge from anions to cations, so they compare only between sites with like neighbours, and to about 0.03 electron. In our tests an imbalance of under 0.2 electron followed the gradient poorly.", "At W, a coarser mesh of k-points may change the gradient by up to a quarter, or by 0.04 × 10²¹ V/m² where it is small.", "The remaining notes are on the crystal's structure and ground state.", "DFT often gives a metal weak moments that the real one lacks, so this one's may not be real.", "The ground state's Fermi level lies about 0.1 eV below a gap of about 1.2 eV, with 1 hole between them for every 13 atoms."]}, "run_times": {"this_property": ["r²SCAN single point with electric field gradients (13 atoms, 9×9×9 k-mesh, spin-polarised): 24 s on 16 vCPUs (Intel Xeon).", "r²SCAN single point with electric field gradients (13 atoms, 7×7×7 k-mesh, spin-polarised): 61 s on 4 vCPUs (Intel Xeon).", "r²SCAN single point (13 atoms, 7×7×7 k-mesh, spin-polarised): 70 s on 4 vCPUs (Intel Xeon).", "Together these used 15 vCPU-minutes."]}}